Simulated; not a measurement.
{"material": "Ir(111) on Sr-ended SrZrO₃(010) (orthorhombic perovskite structure)", "family": "metal films on oxides and halides", "design": {"metal": "Ir(111)", "substrate": "SrZrO3(010):Sr"}, "interface": "Ir(111) on Sr-ended SrZrO₃(010) (orthorhombic perovskite structure)", "metal_structure": "fcc", "model": "A clean film on a clean face, at 0 K. It is strained to a common cell with at least six of its atoms to a layer, and never to a smaller one or a multiple of that, even where the two lattices match, so it usually meets the face at many different sites. The work of adhesion is the work to part them, or twice the metal's surface energy if that is less. The contact angle follows from it by the Young–Dupré equation.", "method": "r²SCAN+rVV10 with PAW at 450 eV, in the DFT code. The learned potential PET-MAD searched for the face's reconstruction and the film's placing, and DFT relaxed the lowest that it found, with the ceramic's lower half held and the film's outer layers rigid. There is no dipole correction. Each material's crystal and surface energy, and an insulator's band edges, were calculated once beforehand, and aren't among this design's timed runs.", "check_against_measurements": {"summary": "The work of adhesion was compared with published wetting, mostly read at second hand (Harding 1970, Ogino 1973, Li 1992, Gladkikh 2015, and others). Nearly all is of liquid drops, whose works were divided by 0.78, the median ratio of the liquids' measured tensions to the calculated surface energies. On 46 pairs, changes were 0.73 J/m² off, against 0.84 for predicting none, but changes of substrate alone were no better than predicting none, and Fe, Co and Ni on silica came out about 1 J/m² too low. So the least change is supported only for a change of metal. A single contact angle, fitted to all pairs, does better, at 0.60. Pairs that reacted in the laboratory were left out, though some are allowed here, such as Ti on MgO. The angle was not scored, and the height and the barrier are unchecked. Three pairs that were found later, on Y₂O₃ and BaTiO₃, were missed by 0.4 to 0.6 J/m², and leave those figures nearly as they are. Only 16 of the listed crystals were compared, so the rest are unchecked, as are films of Sb, Bi and compounds.", "properties": {"work of adhesion": {"bar": "missed, with an error in a change of 0.73 J/m² where at most 0.45 was allowed, and 73% of signs right where 80% were needed", "least_change_taken_as_resolved": "0.8 J/m²"}}, "failed": {"a work of adhesion's change between two substrates": "an error in a change of 0.68 J/m², against a bar of 0.45 and 0.60 for predicting no change"}}, "known_limit": "The work to part is the strained film's, while the metal's surface energy is the unstrained one. The contact angle, the cap on the work of adhesion and any interface energy therefore mix the two, and may be biased where the strain changes the film's area by over 5%, as it does in this cell. The size of that bias wasn't calculated.", "warnings": ["This face's ending names its highest atoms, or an ionic crystal's highest cation, which needn't make up its whole outer plane."], "work_of_adhesion_J_per_m2": 1.12, "work_to_part_J_per_m2": 1.12, "work_to_part_before_sides_relax_J_per_m2": 1.65, "work_to_part_by_PET_MAD_J_per_m2": 0.79, "given_back_as_sides_relax_J_per_m2": {"film": 0.27, "ceramic": 0.26}, "contact_angle_degrees": 128, "metal_surface_energy_J_per_m2": 2.91, "ceramic_surface_energy_mean_of_both_faces_J_per_m2": 1.45, "first_layer_above_highest_ceramic_atom_angstrom": 2.32, "first_layer_to_nearest_ceramic_atom": {"Ir–Sr": {"least_angstrom": 2.81, "mean_angstrom": 3.14, "film_atoms": 15, "film_atoms_near_the_least": 9, "near_means_within_angstrom": 0.35}, "Ir–O": {"least_angstrom": 2.23, "mean_angstrom": 2.91, "film_atoms": 15, "film_atoms_near_the_least": 6, "near_means_within_angstrom": 0.35}, "Ir–Zr": {"least_angstrom": 4.28, "mean_angstrom": 4.69, "film_atoms": 15, "film_atoms_near_the_least": 6, "near_means_within_angstrom": 0.35}}, "in_the_top_angstrom_of_a_cell_of_the_bare_face": "2 O and 2 Sr", "area_angstrom2": 100.9, "film_principal_strains": [0.0485, 0.008], "angle_as_laid_between_film_shortest_in_plane_bond_and_face_shortest_repeat_degrees": 15.8, "k_mesh": [3, 2, 1], "electron_barrier_with_HSE06_edges_eV": 2.21, "ceramic_HSE06_gap_on_its_mesh_eV": 5.34, "barrier_range_over_the_middle_atoms_eV": 0.92, "barrier_definition": "The bulk's HSE06 conduction edge, lined up on the electrostatic potential at the slab's middle atoms, less the slab's r²SCAN+rVV10 Fermi level. The range is the span of those atoms' line-ups. That span is between single sites of a thin, relaxed slab, and isn't the mean's error. In 173 test designs the innermost atoms alone moved the mean by at most about 0.25 eV.", "bulk_HSE06_and_r2SCAN_edges_seconds_on_16_CPUs": 61, "crystals": ["SrZrO₃ is indexed in Pnma, with a = 5.824 Å, b = 8.187 Å, c = 5.776 Å, as DFT relaxed it. It started from the Crystallography Open Database's entry 1528398, which PET-MAD relaxed first."], "structure_relaxed_by_PET_MAD": {"cell_angstrom": [[5.776, 5.824, 0.0], [-11.552, 5.824, 0.0], [0.0, 0.0, 26.325]], "elements": ["Sr", "Sr", "Sr", "Sr", "Sr", "Sr", "O", "O", "O", "O", "O", "O", "O", "O", "O", "O", "O", "O", "Zr", "Zr", "Zr", "Zr", "Zr", "Zr", "O", "O", "O", "O", "O", "O", "Sr", "Sr", "Sr", "Sr", "Sr", "Sr", "O", "O", "O", "O", "O", "O", "O", "O", "O", "O", "O", "O", "Zr", "Zr", "Zr", "Zr", "Zr", "Zr", "O", "O", "O", "O", "O", "O", "Ir", "Ir", "Ir", "Ir", "Ir", "Ir", "Ir", "Ir", "Ir", "Ir", "Ir", "Ir", "Ir", "Ir", "Ir", "Ir", "Ir", "Ir", "Ir", "Ir", "Ir", "Ir", "Ir", "Ir", "Ir", "Ir", "Ir", "Ir", "Ir", "Ir", "Ir", "Ir", "Ir", "Ir", "Ir", "Ir", "Ir", "Ir", "Ir", "Ir", "Ir", "Ir", "Ir", "Ir", "Ir", "Ir", "Ir", "Ir", "Ir", "Ir", "Ir", "Ir", "Ir", "Ir", "Ir", "Ir", "Ir", "Ir", "Ir", "Ir"], "positions_angstrom": [[-2.845, 5.758, 11.594], [-8.559, 5.734, 11.639], [2.856, 5.76, 11.636], [-0.103, 8.667, 11.61], [-5.828, 8.663, 11.63], [0.06, 2.853, 11.635], [-2.392, 2.962, 11.898], [-2.834, 8.572, 11.914], [-8.477, 9.09, 11.874], [5.293, 5.912, 11.89], [-0.179, 5.492, 11.894], [-5.826, 6.072, 11.915], [1.553, 7.169, 10.098], [-4.12, 7.075, 9.884], [-9.932, 7.118, 10.118], [-4.473, 4.21, 10.118], [-4.488, 10.06, 10.074], [1.258, 4.18, 9.87], [-2.866, 2.92, 9.883], [-2.934, 8.726, 9.863], [-8.675, 8.777, 9.842], [-5.723, 5.842, 9.861], [-5.791, 11.676, 9.88], [0.007, 5.794, 9.847], [-1.648, 4.567, 9.496], [-7.347, 4.503, 9.703], [4.193, 4.527, 9.48], [-1.28, 1.631, 9.485], [-1.273, 7.444, 9.649], [-7.066, 7.434, 9.622], [2.927, 6.005, 7.75], [-2.849, 6.005, 7.75], [-8.625, 6.005, 7.75], [-0.039, 3.093, 7.75], [-5.815, 3.093, 7.75], [-5.815, 8.917, 7.75], [-3.323, 2.802, 7.75], [-3.323, 8.626, 7.75], [2.453, 2.802, 7.75], [-5.341, 5.714, 7.75], [-11.118, 5.714, 7.75], [0.435, 5.714, 7.75], [-1.344, 1.547, 6.087], [-1.344, 7.371, 6.087], [-7.12, 7.371, 6.087], [-1.545, 4.459, 6.086], [-7.321, 4.459, 6.086], [4.231, 4.459, 6.086], [-5.714, 5.855, 5.811], [-11.49, 5.855, 5.811], [0.062, 5.855, 5.811], [-2.95, 2.943, 5.811], [-2.95, 8.767, 5.811], [2.826, 2.943, 5.811], [-4.481, 4.221, 5.501], [-4.481, 10.045, 5.501], [1.296, 4.221, 5.501], [1.592, 7.133, 5.5], [-4.184, 7.133, 5.5], [-9.96, 7.133, 5.5], [-5.375, 6.33, 14.129], [-3.344, 8.344, 14.131], [-6.084, 9.111, 14.42], [-8.735, 9.705, 14.17], [-11.545, 10.788, 14.137], [-2.633, 5.605, 14.422], [-1.446, 10.231, 14.383], [-4.15, 10.99, 14.366], [-6.743, 11.786, 14.139], [-9.623, 12.666, 14.346], [-0.7, 7.536, 14.381], [-7.984, 7.128, 14.382], [-10.592, 7.802, 14.366], [-7.757, 14.584, 14.13], [1.216, 9.495, 14.352], [-4.196, 5.229, 16.487], [-2.25, 7.167, 16.502], [-4.852, 7.851, 16.371], [-7.632, 8.706, 16.516], [-10.327, 9.532, 16.367], [-12.952, 10.174, 16.407], [-0.285, 9.065, 16.51], [-3.027, 9.844, 16.48], [-5.719, 10.673, 16.507], [-8.348, 11.367, 16.332], [-11.091, 12.171, 16.49], [-6.845, 6.001, 16.485], [-3.743, 12.543, 16.526], [-6.52, 13.364, 16.384], [-9.147, 14.155, 16.484], [-3.018, 4.046, 18.611], [-1.093, 5.987, 18.611], [-3.788, 6.764, 18.611], [-6.484, 7.54, 18.611], [-9.179, 8.317, 18.611], [-11.875, 9.093, 18.611], [0.832, 7.928, 18.611], [-1.863, 8.705, 18.611], [-4.558, 9.482, 18.611], [-7.254, 10.258, 18.611], [-9.95, 11.035, 18.611], [0.062, 10.646, 18.611], [-2.633, 11.423, 18.611], [-5.329, 12.2, 18.611], [-8.024, 12.976, 18.611], [-5.329, 6.375, 20.825], [-3.403, 8.317, 20.825], [-6.099, 9.093, 20.825], [-8.794, 9.87, 20.825], [-11.49, 10.646, 20.825], [-2.633, 5.599, 20.825], [-1.478, 10.258, 20.825], [-4.174, 11.035, 20.825], [-6.869, 11.811, 20.825], [-9.564, 12.588, 20.825], [-0.708, 7.54, 20.825], [-8.024, 7.152, 20.825], [-10.72, 7.928, 20.825], [-7.639, 14.529, 20.825], [1.218, 9.482, 20.825]]}, "structure_relaxed_by_DFT": {"cell_angstrom": [[5.776, 5.824, 0.0], [-11.552, 5.824, 0.0], [0.0, 0.0, 26.325]], "elements": ["Sr", "Sr", "Sr", "Sr", "Sr", "Sr", "O", "O", "O", "O", "O", "O", "O", "O", "O", "O", "O", "O", "Zr", "Zr", "Zr", "Zr", "Zr", "Zr", "O", "O", "O", "O", "O", "O", "Sr", "Sr", "Sr", "Sr", "Sr", "Sr", "O", "O", "O", "O", "O", "O", "O", "O", "O", "O", "O", "O", "Zr", "Zr", "Zr", "Zr", "Zr", "Zr", "O", "O", "O", "O", "O", "O", "Ir", "Ir", "Ir", "Ir", "Ir", "Ir", "Ir", "Ir", "Ir", "Ir", "Ir", "Ir", "Ir", "Ir", "Ir", "Ir", "Ir", "Ir", "Ir", "Ir", "Ir", "Ir", "Ir", "Ir", "Ir", "Ir", "Ir", "Ir", "Ir", "Ir", "Ir", "Ir", "Ir", "Ir", "Ir", "Ir", "Ir", "Ir", "Ir", "Ir", "Ir", "Ir", "Ir", "Ir", "Ir", "Ir", "Ir", "Ir", "Ir", "Ir", "Ir", "Ir", "Ir", "Ir", "Ir", "Ir", "Ir", "Ir", "Ir", "Ir"], "positions_angstrom": [[-2.848, 5.776, 11.559], [-8.55, 5.727, 11.599], [2.836, 5.791, 11.619], [-0.107, 8.659, 11.572], [-5.821, 8.677, 11.588], [0.07, 2.85, 11.618], [-2.362, 2.945, 11.87], [-2.891, 8.52, 11.9], [-8.496, 9.146, 11.882], [5.256, 5.916, 11.874], [-0.171, 5.456, 11.863], [-5.78, 6.118, 11.904], [1.53, 7.191, 10.089], [-4.141, 7.095, 9.842], [-9.94, 7.134, 10.136], [-4.462, 4.223, 10.127], [-4.456, 10.096, 10.077], [1.266, 4.186, 9.85], [-2.864, 2.924, 9.861], [-2.938, 8.724, 9.837], [-8.68, 8.785, 9.832], [-5.717, 5.843, 9.842], [-5.792, 11.685, 9.862], [0.005, 5.79, 9.826], [-1.649, 4.566, 9.48], [-7.319, 4.475, 9.724], [4.219, 4.504, 9.486], [-1.288, 1.623, 9.472], [-1.296, 7.427, 9.651], [-7.098, 7.408, 9.637], [2.927, 6.005, 7.75], [-2.849, 6.005, 7.75], [-8.625, 6.005, 7.75], [-0.039, 3.093, 7.75], [-5.815, 3.093, 7.75], [-5.815, 8.917, 7.75], [-3.323, 2.802, 7.75], [-3.323, 8.626, 7.75], [2.453, 2.802, 7.75], [-5.341, 5.714, 7.75], [-11.118, 5.714, 7.75], [0.435, 5.714, 7.75], [-1.344, 1.547, 6.087], [-1.344, 7.371, 6.087], [-7.12, 7.371, 6.087], [-1.545, 4.459, 6.086], [-7.321, 4.459, 6.086], [4.231, 4.459, 6.086], [-5.714, 5.855, 5.811], [-11.49, 5.855, 5.811], [0.062, 5.855, 5.811], [-2.95, 2.943, 5.811], [-2.95, 8.767, 5.811], [2.826, 2.943, 5.811], [-4.481, 4.221, 5.501], [-4.481, 10.045, 5.501], [1.296, 4.221, 5.501], [1.592, 7.133, 5.5], [-4.184, 7.133, 5.5], [-9.96, 7.133, 5.5], [-5.357, 6.295, 14.085], [-3.31, 8.333, 14.088], [-6.077, 9.102, 14.353], [-8.723, 9.662, 14.079], [-11.521, 10.778, 14.094], [-2.605, 5.571, 14.36], [-1.433, 10.217, 14.31], [-4.147, 10.972, 14.296], [-6.696, 11.766, 14.079], [-9.648, 12.69, 14.284], [-0.701, 7.509, 14.315], [-7.965, 7.125, 14.309], [-10.572, 7.776, 14.305], [-7.752, 14.565, 14.088], [1.236, 9.494, 14.286], [-4.219, 5.245, 16.395], [-2.274, 7.183, 16.408], [-4.877, 7.86, 16.317], [-7.652, 8.725, 16.422], [-10.327, 9.514, 16.289], [-12.952, 10.163, 16.343], [-0.299, 9.067, 16.431], [-3.012, 9.833, 16.396], [-5.743, 10.684, 16.416], [-8.37, 11.372, 16.266], [-11.078, 12.154, 16.413], [-6.845, 5.975, 16.406], [-3.734, 12.532, 16.444], [-6.522, 13.356, 16.303], [-9.145, 14.132, 16.408], [-3.022, 4.044, 18.526], [-1.097, 5.985, 18.526], [-3.792, 6.762, 18.526], [-6.488, 7.538, 18.526], [-9.183, 8.315, 18.526], [-11.879, 9.091, 18.526], [0.828, 7.926, 18.526], [-1.867, 8.703, 18.526], [-4.562, 9.48, 18.526], [-7.258, 10.256, 18.526], [-9.954, 11.033, 18.526], [0.058, 10.644, 18.526], [-2.637, 11.421, 18.526], [-5.333, 12.198, 18.526], [-8.028, 12.974, 18.526], [-5.333, 6.373, 20.74], [-3.407, 8.315, 20.74], [-6.103, 9.091, 20.74], [-8.798, 9.868, 20.74], [-11.494, 10.644, 20.74], [-2.637, 5.597, 20.74], [-1.482, 10.256, 20.74], [-4.178, 11.033, 20.74], [-6.873, 11.809, 20.74], [-9.568, 12.586, 20.74], [-0.712, 7.538, 20.74], [-8.028, 7.15, 20.74], [-10.724, 7.926, 20.74], [-7.643, 14.527, 20.74], [1.214, 9.48, 20.74]]}, "run_times": ["search of a film's placings with PET-MAD (120 atoms): 125 s on 16 vCPUs (AMD EPYC).", "r²SCAN+rVV10 relaxation of a slab, 5 runs (60 to 120 atoms): 34 to 640 s each on 16 vCPUs (AMD EPYC).", "r²SCAN+rVV10 levels of a slab (120 atoms): 85 s on 16 vCPUs (AMD EPYC)."]}